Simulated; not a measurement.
{"formula": "V5CrFe2", "space_group": "I4/mmm", "property": "orbital make-up of the electronic states", "method": {"name": "r²SCAN, with Löwdin's projections of the states", "program": "our DFT code", "known_error": "In our tests on 61 crystals, our DFT code and VASP agreed within 0.05 eV on a centre and 1 point on a share nine times in ten, but another choice of orbitals often changes a share by 10 to 60% of itself, and typically moves a centre by 0.1 eV, or by 0.3 for an early metal's d and 0.7 for a metal's p."}, "notes": ["Our DFT code projects the states on free atoms' orbitals, made orthogonal by Löwdin's method, and our own script averages over energy, so counts and shares are approximate.", "A shell's centre is the mean energy of the middle 80% of its filled states, over all its element's atoms, and its marks are the means around their 10% and 90% points. Its count includes its share of the bonds, so a formally empty shell has one too.", "Energies are from the Fermi level, and states are counted down to −12 eV, or −17 for V 3d and Cr 3d. A shell may have gaps between its marks, so its centre is a mean and needn't be a level. Weight in a distant band can pull a mark far out, and the centre too.", "Densities of states are of both spins, and are converged to about 5%, except beside narrow peaks and in dips. Those at the Fermi level are averaged over about 0.1 eV, so beside a steep edge they take in its tail.", "The rest of the states lies in shells that aren't named, such as most elements' outer s, or in no orbital, as between the atoms. Most metals' empty p shells aren't projected on, so their neighbours' counts and shares take in part of that weight.", "The remaining notes are on the crystal's structure and ground state.", "r²SCAN can give a metal moments that are too large, or that the real one lacks, and can choose the wrong order."], "values": {"filled_shells": {"V 3d": {"electrons_per_atom": 4.0, "centre_eV": -1.71, "lower_mark_eV": -3.5, "upper_mark_eV": -0.4}, "Cr 3d": {"electrons_per_atom": 5.2, "centre_eV": -1.75, "lower_mark_eV": -3.3, "upper_mark_eV": -0.6}, "Fe 3d": {"electrons_per_atom": 6.8, "centre_eV": -2.65, "lower_mark_eV": -4.0, "upper_mark_eV": -1.0}}, "states_at_the_fermi_level_per_eV_per_atom": 0.51, "mean_states_per_eV_per_atom_in_ranges_from_the_fermi_level": {"−1.5 to 0 eV": 1.31, "−0.3 to 0 eV": 0.7, "0 to 0.3 eV": 0.48, "0 to 1.5 eV": 0.84}, "shares_at_the_fermi_level_percent": {"V 3d": 61, "Fe 3d": 11, "Cr 3d": 8, "the rest": 21}, "states_at_the_fermi_level_per_eV_per_atom_of_its_element": {"V 3d": 0.49, "Cr 3d": 0.32, "Fe 3d": 0.22}}, "structure": {"cell": {"a": 4.176, "c": 11.67}, "sites": [["V", "2a", 0, 0, 0], ["V", "8g", 0, 0.5, 0.1256], ["Cr", "2b", 0, 0, 0.5], ["Fe", "4e", 0, 0, 0.2506]], "relaxed_in": "r²SCAN", "starting_structure": "a calculated one from the Alexandria database"}, "ground_state": {"method": "r²SCAN", "program": "our DFT code", "energy_above_hull_meV_per_atom": 0, "magnetic_order": "ferrimagnetic"}, "notes_on_the_results": {"notes": ["Within 1.5 eV of the Fermi level the density of states, per eV and atom and averaged over about 0.1 eV, is highest (1.71) at −0.85 eV. Within 1.5 eV of the Fermi level it is lowest (0.47) at +0.15 eV."]}, "run_times": {"this_property": ["Our DFT code, r²SCAN single point with density of states (8 atoms, 9×9×9 k-mesh, 17×17×17 k-mesh for the density of states, spin-polarised): 33 s on 16 vCPUs (AMD EPYC)."]}}